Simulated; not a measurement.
{"film": "amorphous Nb₂O₅", "guest": "Ti", "charge": "+3", "method": "Plane-wave PAW DFT in our DFT code, at Γ, in fixed periodic cells with one added atom of the guest. Many starts were proposed by a learned potential, and r²SCAN found every structure here, with a cutoff of 330 eV, coarse grids and a held total spin. Energies are single points at those structures, with a free spin and the program's search for lower electronic states, in r²SCAN, r²SCAN+rVV10 and PBEsol at 570 eV, and in HSE06 and DD-PBE0 at 510 eV. (The cutoffs are smooth, and the program's warnings quote their upper ends, 10% higher.) Another method may prefer another site, spin or path than r²SCAN's. DD-PBE0 is PBE0 with 1/ε∞ of exact exchange, here 0.21. A full shell with a wide gap was tested for a magnetic state only in r²SCAN. There is no spin–orbit coupling, and no thermal or zero-point term. A cell's highest filled and lowest empty Kohn–Sham levels are given where they lie at the guest, shifted for its images, which can put them outside the gap.", "cells": "The film is modelled by 6 periodic cells, with no surface, which were chosen from 8 for a low energy and a wide gap. First the learned potential PET-MAD-S 1.6 quenched them from the melt at a median rate of about 60 K/ps, with springs to keep hot anions from pairing. r²SCAN, in an earlier build of our DFT code, then aged each by keeping whichever of over 100 local disturbances lowered it, and r²SCAN+rVV10 relaxed it to zero stress. This record uses 2 of them.", "check_against_measurements": "This film and charge haven't been checked. In the method's main check, which it missed, singly charged ions' barriers in SiO₂ and As₂Se₃ were about a quarter too low. Six looser comparisons were from 56% too low to 31% too high, and four disputed or doubtful measurements were missed by factors of 2 to 9.", "known_errors": "Cells' barriers scatter by a median 21% of their mean. A missed chain leaves a barrier too high, and a missed site too low. Searched twice as hard from another seed, 11 barriers under 2.8 eV moved by a mean of 7% (37% at worst). Higher ones are usually too high: 11 moved by a mean of 12% (39% at worst), mostly downwards. The RPA, at r²SCAN's structures, differed from 113 full shells' barriers by a mean of 4%, and VASP's r²SCAN from 14 barriers by 1%. In cells four times as large, 9 barriers at charge +1 moved by a mean of 1.4%, and 3 other saddles weren't found again. Real films have rarer and deeper traps, and other defects, than a few small cells do.", "film_alone": {"atoms_in_a_cell": {"Nb": 30, "O": 75}, "density_g_per_cm3": 4.68, "r²SCAN_permittivity_at_Γ_as_a_median_of_three_cells": {"static": 28.26, "optical": 4.8}, "gap_at_Γ_eV": {"r²SCAN": 3.12, "r²SCAN+rVV10": 3.12, "PBEsol": 2.72, "HSE06": 4.12, "DD-PBE0": 4.53}}, "definitions": "A cell's barrier is the highest top on the lowest chain of hops found that takes the guest from its lowest site to a site at least 10 Å away, and counts from the lowest site. The search, in r²SCAN, pulled the guest from the low sites in many directions, ran elastic bands between some of them, converged the saddles that mattered, and relaxed to both sides of each. The other methods were run only at the first site and r²SCAN's one or two highest tops, so they can miss their own highest. It's that atom's own barrier, with no field and no other defect. The charge is the whole cell's, and the barrier has no correction for its images. The film's strain energy is that of its atoms as they stand, with the guest taken away, over the untouched film. Its lasting change compares the last site with the first, each emptied and relaxed. Two of the film's atoms count as bonded up to 0.33 Å over their covalent radii's sum, unless both are Si, Ge, B or P and they share two or more N, O or C neighbours. A bond is listed as broken or made only if their distance also changes by over 0.5 Å, and a metal's contacts with metals, Si or Ge aren't listed.", "methods_spread_percent_of_r²SCAN's": 9, "methods_agree_on_the_cells'_order": true, "rates": {"about": "log₁₀ of the rate a second of such a move, from each method's mean barrier, with an assumed prefactor of 10¹³ a second, no field, and the film and the charge unchanged. An error of 0.2 eV is 1.5 powers of ten at 400 °C.", "100 °C": {"r²SCAN": -18.7, "r²SCAN+rVV10": -18.1, "PBEsol": -19.1, "HSE06": -16.4, "DD-PBE0": -16.8, "r²SCAN's_slowest_and_fastest_cells": [-21.2, -16.2]}, "400 °C": {"r²SCAN": -4.6, "r²SCAN+rVV10": -4.2, "PBEsol": -4.8, "HSE06": -3.3, "DD-PBE0": -3.5, "r²SCAN's_slowest_and_fastest_cells": [-6.0, -3.2]}}, "by_cell": {"cell 1": {"search": "9 paths that a learned potential proposed, 813 pulls and 24 bands met 483 sites and 112 converged saddles, in 41,453 force calls, of which the last 7,504 gained little or nothing. It had gone on from a lower site that was found after it first ended.", "r²SCAN": {"lowest_site": {"film's_bonds_changed": {"broken": {"Nb–O": 10}, "made": {"Nb–O": 7}}, "neighbours_Å": "O 1.73, O 1.84, O 1.99, O 2.01, O 2.17", "guest's_Bader_charge_e": 2.33, "cell's_moment_μB": 1.0, "film's_strain_energy_eV": 7.21, "atoms_within_3.6_Å_of_the_guest_xyz": "O 1.52 -0.36 0.75; O -0.26 -1.26 -1.31; O 0.81 1.19 -1.37; O -0.69 1.73 0.76; O -0.60 -0.29 2.06; O -1.49 -2.44 0.99; O -2.93 0.08 0.85; Nb -0.88 1.41 2.91; O -1.47 2.61 -1.66; O 2.30 2.48 0.72; Nb -2.34 -1.34 2.23; Nb 2.77 1.88 -1.02"}, "highest_top": {"distance_from_the_lowest_site_Å": 5.0, "film's_bonds_changed_since_then": {"broken": {"Nb–O": 3}, "made": {"Nb–O": 7}}, "neighbours_Å": "O 1.99, O 2.01, O 2.09, O 2.10, O 2.12, O 2.27, O 2.73", "guest's_Bader_charge_e": 2.08, "cell's_moment_μB": 1.0, "guest's_Hirshfeld_moment_μB": 0.73, "highest_filled_level": {"over_the_film's_valence_edge_eV": 2.02, "share_on_the_guest": 0.64}, "film's_strain_energy_eV": 5.15, "atoms_within_3.6_Å_of_the_guest_xyz": "O 1.45 -0.48 1.27; O -0.57 0.02 -1.92; O 0.48 1.95 -0.55; O -1.77 1.12 0.19; O 1.48 -0.99 -1.15; O -0.96 -0.21 2.04; O -0.34 -2.63 -0.65; Nb 0.24 -1.74 -2.36; Nb -1.68 1.86 -1.64; Nb 0.58 0.06 3.00; Nb 2.58 -1.88 0.38; O -3.02 -1.37 0.45; Nb -3.01 0.29 1.45; O 0.86 1.91 2.84"}, "hops": [{"top_eV": 2.31, "top_is": "the highest point of a pull or a band, as no saddle converged", "neighbours_at_the_top_Å": "O 1.83, O 1.84, O 1.85, O 1.88", "next_site_eV": 1.04, "neighbours_there_Å": "O 1.69, O 1.96, O 2.02, O 2.06, O 2.09, O 2.39, O 2.65", "guest_moves_Å": 4.5, "film's_largest_move_Å": 2.2, "lesser_sites_passed": 6}, {"top_eV": 2.49, "neighbours_at_the_top_Å": "O 1.89, O 1.90, O 1.99, O 2.07, O 2.08, O 2.41", "next_site_eV": 0.79, "neighbours_there_Å": "O 1.85, O 1.93, O 1.93, O 2.02, O 2.14, O 2.20", "guest_moves_Å": 2.1, "film's_largest_move_Å": 1.2, "lesser_sites_passed": 1}, {"top_eV": 2.23, "top_is": "the highest point of a pull or a band, as no saddle converged", "neighbours_at_the_top_Å": "O 1.91, O 1.95, O 1.99, O 2.02, O 2.21, O 2.65", "next_site_eV": 0.52, "neighbours_there_Å": "O 1.86, O 1.92, O 1.94, O 1.94, O 2.14, O 2.31", "guest_moves_Å": 0.9, "film's_largest_move_Å": 1.9, "lesser_sites_passed": 3}, {"neighbours_at_the_top_Å": "O 1.99, O 2.01, O 2.09, O 2.10, O 2.12, O 2.27, O 2.73", "next_site_eV": 0.63, "neighbours_there_Å": "O 1.89, O 1.99, O 2.01, O 2.08, O 2.09, O 2.17", "guest_moves_Å": 6.9, "film's_largest_move_Å": 2.0, "lesser_sites_passed": 7}, {"top_eV": 2.48, "top_is": "the highest point of a pull or a band, as no saddle converged", "neighbours_at_the_top_Å": "O 1.95, O 1.98, O 2.00, O 2.00, O 2.02, O 2.46, O 2.83", "next_site_eV": 1.19, "neighbours_there_Å": "O 1.90, O 1.99, O 2.03, O 2.10, O 2.17, O 2.26", "guest_moves_Å": 4.2, "film's_largest_move_Å": 1.2, "lesser_sites_passed": 2}, {"top_eV": 2.52, "neighbours_at_the_top_Å": "O 1.89, O 1.95, O 1.96, O 1.98, O 2.52, O 2.71", "next_site_eV": 0.67, "neighbours_there_Å": "O 1.91, O 1.95, O 1.97, O 2.00, O 2.01, O 2.30", "guest_moves_Å": 6.2, "film's_largest_move_Å": 1.3, "lesser_sites_passed": 7}], "film's_bonds_changed_at_the_end": {"broken": {"Nb–O": 3}, "made": {"Nb–O": 8}}, "lasting_change_in_the_film_eV": -0.55}}, "cell 2": {"search": "6 paths that a learned potential proposed, 389 pulls and 15 bands met 222 sites and 43 converged saddles, in 17,490 force calls, of which the last 4,399 gained little or nothing.", "r²SCAN": {"lowest_site": {"film's_bonds_changed": {"broken": {"Nb–O": 17}, "made": {"Nb–O": 12}}, "neighbours_Å": "O 1.80, O 1.84, O 1.88, O 1.92, O 2.15", "guest's_Bader_charge_e": 2.3, "cell's_moment_μB": 1.0, "guest's_Hirshfeld_moment_μB": 0.04, "film's_strain_energy_eV": 5.7, "atoms_within_3.6_Å_of_the_guest_xyz": "O 1.01 -1.34 -0.67; O -1.81 -0.20 -0.25; O 0.46 1.82 -0.15; O 0.34 0.38 1.85; O -0.28 0.34 -2.10; Nb 1.00 2.51 1.57; O -1.21 -2.89 0.03; Nb 0.60 -1.86 -2.46; Nb -2.36 0.57 -2.13; O 2.17 1.33 -1.98; Nb 0.49 2.26 -2.33; Nb -2.91 -2.02 0.06; O 1.32 -2.83 1.73"}, "highest_top": {"distance_from_the_lowest_site_Å": 5.3, "film's_bonds_changed_since_then": {"broken": {"Nb–O": 9}, "made": {"Nb–O": 10}}, "neighbours_Å": "O 1.85, O 1.91, O 1.93, O 2.06, O 2.55", "guest's_Bader_charge_e": 2.03, "cell's_moment_μB": 1.0, "guest's_Hirshfeld_moment_μB": 0.78, "highest_filled_level": {"over_the_film's_valence_edge_eV": 2.13, "share_on_the_guest": 0.69}, "film's_strain_energy_eV": 3.56, "atoms_within_3.6_Å_of_the_guest_xyz": "O -1.12 1.38 0.52; O -1.10 -1.52 -0.32; O 1.56 -0.99 -0.56; O 0.70 1.09 -1.61; O 0.58 -1.90 1.60; O 2.45 1.67 0.27; Nb 0.81 -2.86 -0.35; Nb 2.78 0.47 -1.04; O 0.84 2.26 2.27; Nb -2.66 1.91 -0.83; O -1.93 1.34 -2.44; O -0.36 0.09 3.42; O 2.74 -0.24 2.07; O -3.47 0.27 -0.07; Nb -3.02 -1.77 -0.30; Nb 1.28 -1.12 3.12; Nb -0.91 3.09 1.55"}, "hops": [{"top_eV": 1.4, "top_is": "the highest point of a pull or a band, as no saddle converged", "neighbours_at_the_top_Å": "O 1.84, O 1.97, O 2.02, O 2.17, O 2.57, O 2.76", "next_site_eV": 0.34, "neighbours_there_Å": "O 1.75, O 1.81, O 1.92, O 1.96, O 2.19", "guest_moves_Å": 0.1, "film's_largest_move_Å": 0.8, "lesser_sites_passed": 1}, {"top_eV": 1.8, "top_is": "the highest point of a pull or a band, as no saddle converged", "neighbours_at_the_top_Å": "O 1.85, O 1.99, O 2.02, O 2.17, O 2.23", "next_site_eV": 0.97, "neighbours_there_Å": "O 1.87, O 1.94, O 1.95, O 2.04, O 2.06, O 2.14", "guest_moves_Å": 2.1, "film's_largest_move_Å": 1.5, "lesser_sites_passed": 4}, {"top_eV": 1.66, "top_is": "the highest point of a pull or a band, as no saddle converged", "neighbours_at_the_top_Å": "O 1.88, O 1.90, O 1.95, O 2.06, O 2.09, O 2.34, O 2.71", "next_site_eV": 0.65, "neighbours_there_Å": "O 1.97, O 2.00, O 2.01, O 2.01, O 2.02, O 2.09", "guest_moves_Å": 3.0, "film's_largest_move_Å": 1.1, "lesser_sites_passed": 1}, {"neighbours_at_the_top_Å": "O 1.85, O 1.91, O 1.93, O 2.06, O 2.55", "next_site_eV": 0.44, "neighbours_there_Å": "O 1.96, O 1.98, O 2.00, O 2.04, O 2.04, O 2.10", "guest_moves_Å": 4.1, "film's_largest_move_Å": 0.6, "lesser_sites_passed": 4}, {"top_eV": 1.6, "neighbours_at_the_top_Å": "O 1.78, O 1.92, O 1.96, O 1.96, O 2.05, O 2.65, O 2.81", "next_site_eV": 0.25, "guest_moves_Å": 2.4, "film's_largest_move_Å": 1.6, "lesser_sites_passed": 5}, {"top_eV": 1.93, "neighbours_at_the_top_Å": "O 1.89, O 1.93, O 1.93, O 1.98, O 2.64", "next_site_eV": 1.27, "guest_moves_Å": 2.8, "film's_largest_move_Å": 1.1, "lesser_sites_passed": 3}], "film's_bonds_changed_at_the_end": {"broken": {"Nb–O": 16}, "made": {"Nb–O": 20}}, "lasting_change_in_the_film_eV": -0.06}}}, "doubts": ["Some of these results are doubtful; see the notes after them."], "notes_on_the_results": {"doubts": ["At the lowest site in cell 1, in r²SCAN, r²SCAN+rVV10, PBEsol, HSE06 and DD-PBE0, an electron lies in the film, away from the guest.", "At the lowest site in cell 2, in r²SCAN, r²SCAN+rVV10, PBEsol, HSE06 and DD-PBE0, an electron lies in the film, away from the guest.", "At the lowest site in cell 2, the program questions the state or energy in HSE06 and DD-PBE0 (gap_may_close)."]}, "run_times": ["further relaxations at one charge, in r²SCAN at the searches' cutoff, in our DFT code, 2 runs (106 atoms): 183 to 195 s each on one H100.", "a stretch of the search for hops, in r²SCAN at the searches' cutoff, in our DFT code, 7 runs (106 atoms): 685 to 3,001 s each on one H100.", "searches for saddles and their ends with a learned potential, and not DFT, 6 runs (106 atoms): 317 to 722 s each on one shared H100.", "saddles from proposed paths, in r²SCAN at the searches' cutoff, in our DFT code, 3 runs (106 atoms): 118 to 236 s each on one H100.", "bands that could complete a lower chain, in r²SCAN at the searches' cutoff, in our DFT code, 2 runs (106 atoms): 59 to 85 s each on one H100.", "relaxations of the film with the guest taken out, in r²SCAN at the searches' cutoff, in our DFT code, 3 runs (105 atoms): 356 to 456 s each on 4 vCPUs (AMD EPYC, AMD EPYC 9755).", "single points in r²SCAN, with the search for lower states, in our DFT code, 9 runs (105 to 106 atoms): 203 to 947 s each on 8 vCPUs (AMD EPYC 9755).", "single points in r²SCAN, then r²SCAN+rVV10, then PBEsol, with the search for lower states, in our DFT code, 5 runs (106 atoms): 258 to 475 s each on 8 vCPUs (AMD EPYC 9755).", "single points in HSE06, then DD-PBE0, with the search for lower states, in our DFT code, 5 runs (106 atoms): 28 to 35 s each on one H100."]}